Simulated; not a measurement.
{"formula": "Hf3Pd2Zn4", "space_group": "C2/m", "property": "electric field gradients and quadrupole couplings", "method": {"name": "r²SCAN", "program": "our DFT code", "known_error": "In our tests on 74 crystals, 83 quadrupole couplings of various elements lay typically 10% from the measured ones, and within 25% four times in five, though small ones can be far off."}, "notes": ["The gradients are for atoms at rest. Vzz is the tensor's principal value of largest size. A coupling is the size of eQVzz/h, for the isotope's tabulated quadrupole moment Q (Stone, IAEA, INDC(NDS)-0833, 2021). A site's number counts its element's sites in the structure's order.", "Spin–orbit coupling is left out, which can move the gradients at and beside Hf. In our tests it moved some heavy elements' by next to nothing, and Bi's in Bi₂Se₃ by over half.", "The gradient at Pd is what is left of large parts that cancel. In our repeats of gradients over 0.3 × 10²¹ V/m² that passed our other checks, our DFT code's and VASP's sizes differed by over a quarter at 3 of 36 sites of Pd and 12 of 55 of Pt."], "caution": "Some of these results are doubtful; see the notes after them.", "values": {"sites": {"Hf1": {"Vzz_1e21_V_per_m2": -6.26, "asymmetry": 0.83, "isotope": "177Hf", "quadrupole_coupling_size_MHz": 510, "highest_NQR_line_MHz": 101}, "Hf2": {"Vzz_1e21_V_per_m2": -2.65, "asymmetry": 0.0, "isotope": "177Hf", "quadrupole_coupling_size_MHz": 216, "highest_NQR_line_MHz": 46.2}, "Pd": {"Vzz_1e21_V_per_m2": 11.5, "asymmetry": 0.02, "isotope": "105Pd", "quadrupole_coupling_size_MHz": 183, "highest_NQR_line_MHz": 54.9}, "Zn1": {"Vzz_1e21_V_per_m2": 7.16, "asymmetry": 0.29, "Vzz_axis": "at 90° to its shortest bond (to Zn)", "isotope": "67Zn", "quadrupole_coupling_size_MHz": 21.1, "highest_NQR_line_MHz": 6.24}, "Zn2": {"Vzz_1e21_V_per_m2": 6.46, "asymmetry": 0.42, "Vzz_axis": "towards a neighbouring Pd", "isotope": "67Zn", "quadrupole_coupling_size_MHz": 19.1, "highest_NQR_line_MHz": 5.53}}}, "structure": {"cell": {"a": 9.67, "b": 4.455, "c": 8.189, "beta": 123.32}, "sites": [["Hf", "2a", 0, 0, 0], ["Hf", "4i", 0.332, 0, 0.3348], ["Pd", "4i", 0.3868, 0, 0.7219], ["Zn", "4i", 0.0553, 0, 0.3914], ["Zn", "4i", 0.2819, 0, 0.9524]], "relaxed_in": "r²SCAN", "starting_structure": "a calculated one from the Alexandria database"}, "ground_state": {"method": "r²SCAN", "program": "our DFT code", "energy_above_hull_meV_per_atom": 44, "magnetic_order": "none"}, "notes_on_the_results": {"notes": ["At Hf1, Hf2 and Pd, a coarser mesh of k-points may change the gradient by up to a quarter, or by 0.04 × 10²¹ V/m² where it is small.", "Where the asymmetry is near 1, Vzz's sign and axis say little."]}, "run_times": {"this_property": ["Our DFT code, r²SCAN single point with electric field gradients, 2 runs (9 atoms): 30 s (1,372 k-points) and 61 s (2,592 k-points) on 16 vCPUs (AMD EPYC)."]}}